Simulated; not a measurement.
{"formula": "RhAuAl2", "space_group": "Cm", "property": "plasma frequency and Fermi velocity", "method": {"name": "r²SCAN", "program": "The DFT code and BoltzTraP2 26.3.1", "known_error": "In our tests on 28 metals, its plasma frequencies missed the measured ones by 13% in the median and were mostly too high, most of all in the magnets Fe and FeSn, at 1.7 and 2.6 times the measured."}, "notes": ["BoltzTraP2 interpolated the bands from 954 irreducible k-points. The sums over the Fermi surface are at 300 K, without spin–orbit coupling. The plasma frequency is Drude's, unscreened. All electrons are taken to have one mean free path λ, which isn't calculated. Correlations that make electrons heavier are left out."], "values": {"plasma_frequency_eV": 3.82, "rms_fermi_velocity_1e5_m_per_s": 5.34, "resistivity_times_mean_free_path_1e-16_ohm_m2": 19.4, "lowest_plasma_frequency_eV": 2.79, "highest_plasma_frequency_eV": 4.42, "resistivity_times_mean_free_path_along_best_axis_1e-16_ohm_m2": 13.9, "resistivity_times_mean_free_path_along_worst_axis_1e-16_ohm_m2": 33.1}, "structure": {"cell": {"a": 9.095, "b": 3.163, "c": 4.287, "beta": 106.82}, "sites": [["Rh", "2a", 0, 0, 0], ["Au", "2a", 0.2349, 0, 0.6211], ["Al", "2a", 0.4912, 0, 0.4751], ["Al", "2a", 0.7311, 0, 0.1155]], "relaxed_in": "r²SCAN", "starting_structure": "a calculated one from the Alexandria database"}, "ground_state": {"method": "r²SCAN", "program": "dft", "energy_above_hull_meV_per_atom": 91, "magnetic_order": "none"}, "notes_on_the_results": {"notes": ["The plasma frequency is 4.42 eV along b, 4.05 along c and 2.79 normal to the bc plane, with a root mean square of 3.82. On their own k-mesh, these sums have 0.29 states per eV and atom at the Fermi level.", "The resistivity times λ is 13.9 × 10⁻¹⁶ Ω m² along b, 19.3 at 9° from c and 33.1 at 9° from the normal to the bc plane, with a harmonic mean of 19.4."]}, "run_times": {"this_property": ["r²SCAN single point with band energies, 2 runs (4 atoms, 800 k-points): 15 s (bands at 364 k-points) and 22 s (bands at 320 k-points) on 4 vCPUs (Intel Xeon).", "r²SCAN single point with band energies (4 atoms, 800 k-points, bands at 954 k-points): 11 s on 16 vCPUs (Intel Xeon).", "BoltzTraP2, band interpolation and Boltzmann transport, 2 runs (4 atoms, 2 bands): 10 s (364 irreducible k-points) and 13 s (954 irreducible k-points) on 4 vCPUs (AMD EPYC).", "Together these used 6.9 vCPU-minutes."]}}